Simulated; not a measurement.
{"material": "amorphous Zr₃₆Hf₃₅Al₂₉ oxide", "nominal_atomic_percent": {"Al": 10.16, "Hf": 12.26, "O": 64.97, "Zr": 12.61}, "how_its_cells_were_made": "The learned potential PET-MAD-S 1.6 cooled 6 melts of about 98 atoms (starting temperature 4100 to 4500 K) at 91 to 98 K/ps, with its pressure corrected to DFT's, to 45% of their starting temperature, and then to 300 K in a few ps. VASP, in r²SCAN+rVV10 without spin, then relaxed each glass's atoms and volume at 0 K. Springs kept the hot anions from pairing. So fast a quench leaves more disorder than a real glass has, and the composition may really crystallise or unmix.", "cell": "Number 2 of 6. One cell's values scatter about the glass's.", "atoms_in_the_cell": {"Al": 10, "Hf": 12, "O": 63, "Zr": 12}, "structure": {"method": "A learned potential's quench, last relaxed in r²SCAN+rVV10 by our DFT code.", "cubic_cell_side_angstrom": 10.477, "positions_angstrom": {"Al": [[4.15, 8.16, 2.32], [5.46, 9.61, 5.01], [1.48, 4.84, 7.24], [9.97, 2.55, 3.57], [5.98, 5.18, 2.95], [6.02, 3.97, 7.47], [6.73, 0.97, 9.39], [1.54, 6.03, 1.43], [10.33, 5.7, 9.78], [5.66, 2.38, 4.81]], "Hf": [[8.7, 6.52, 2.32], [6.6, 9.79, 1.8], [6.18, 7.53, 7.11], [3.82, 0.61, 0.46], [3.9, 5.86, 5.55], [8.48, 8.49, 9.69], [0.98, 6.08, 4.62], [3.37, 4.31, 9.59], [5.68, 7.05, 0.09], [8.04, 0.3, 6.19], [6.74, 3.92, 0.34], [3.22, 3.77, 2.64]], "O": [[5.48, 9.03, 3.32], [7.74, 3.93, 7.08], [7.59, 7.85, 1.07], [9.49, 1.13, 4.62], [9.7, 3.63, 4.92], [10.14, 9.52, 10.39], [6.47, 0.79, 4.84], [1.34, 10.4, 4.92], [9.24, 4.34, 9.56], [6.56, 8.12, 8.99], [3.09, 9.81, 2.2], [7.53, 4.92, 1.85], [3.82, 10.24, 5.13], [2.59, 6.56, 7.06], [1.45, 5.28, 9.0], [3.65, 8.84, 7.75], [1.3, 2.38, 3.9], [7.9, 6.77, 6.5], [4.8, 7.78, 5.64], [10.26, 8.12, 2.48], [7.13, 6.25, 3.87], [0.36, 3.38, 7.37], [10.2, 5.78, 1.12], [6.69, 3.75, 4.32], [9.88, 1.03, 7.1], [6.5, 9.4, 6.46], [2.02, 1.03, 7.33], [0.55, 0.22, 2.21], [4.04, 6.35, 9.57], [10.24, 1.54, 9.67], [3.03, 3.77, 7.68], [9.55, 6.02, 4.03], [1.6, 5.1, 2.99], [2.15, 4.66, 5.51], [5.02, 0.68, 9.13], [5.34, 3.57, 9.07], [2.54, 4.65, 0.86], [8.4, 10.25, 2.51], [7.6, 10.28, 10.41], [4.41, 4.96, 3.86], [9.51, 7.0, 8.88], [2.75, 7.23, 4.51], [5.46, 5.54, 6.87], [5.1, 3.98, 1.57], [5.21, 2.66, 6.53], [4.9, 8.91, 0.72], [2.93, 1.9, 1.79], [1.04, 8.68, 7.64], [6.74, 5.58, 9.83], [9.37, 2.56, 1.99], [2.23, 9.92, 10.0], [8.81, 9.11, 5.34], [4.08, 2.29, 4.01], [8.96, 9.41, 7.95], [1.25, 7.28, 10.42], [7.67, 2.27, 10.18], [5.18, 6.65, 2.0], [5.6, 0.95, 1.35], [0.57, 8.07, 5.18], [2.56, 7.44, 1.93], [3.15, 2.25, 9.77], [0.07, 5.87, 6.53], [7.47, 1.33, 7.84]], "Zr": [[3.81, 1.83, 7.88], [2.59, 8.76, 5.96], [0.53, 10.47, 8.61], [9.34, 0.93, 0.97], [0.68, 2.02, 5.92], [10.1, 9.63, 3.89], [9.09, 2.84, 8.39], [9.72, 7.74, 6.78], [2.54, 7.58, 8.81], [2.69, 0.81, 3.57], [1.31, 8.97, 1.21], [8.14, 4.97, 5.23]]}}, "density": {"method": "The volume that VASP's r²SCAN+rVV10 gave after the learned potential's quench.", "known_error": "It was 4% from the measured density (root mean square) in 45 oxide glasses and dense films.", "g_per_cm3": 6.52}, "thermal_conductivity": {"method": "Calculated by the harmonic theory of Allen and Feldman, in r²SCAN+rVV10 without spin, by our plane-wave PAW DFT code. That relaxed the cell's atoms again at its volume, to 0.003 eV/Å, and found its force constants by perturbation theory, at 500 eV and Γ. They were interpolated to 4×4×4 wavevectors, with the long-ranged forces of the Born charges. A mode's diffusivity sums its couplings to the others by the heat flux, and we gave that sum's delta function a Gaussian's standard deviation of 1.3 meV, which is four spacings of the lower half of the modes. The modes have Bose–Einstein statistics, and the structure is frozen at every temperature. Anharmonicity, the long free paths of sound waves, any electrons' heat and a film's interfaces are left out.", "known_error": "It usually reads low, and it failed its check on films. For about 55 bulk oxide glasses at room temperature, it gave a median 0.8 of the measured value, and 0.65 to 1.1 for eight in ten. About a quarter of those were measured as diffusivities, which we multiplied by our own heat capacities. For 19 oxide and nitride films the median was 0.8 too, but that range was 0.5 to 1.6, and it predicted the changes between one laboratory's films no better than assuming none. In–Zn and In–Ga–Zn oxides read 0.45 to 0.75, and no oxide of Hf or Zr could be checked. Other temperatures are nearly unchecked, and the cold values can be much lower still, as Si₃N₄'s was at 100 K.", "cautions": ["Some of these results are doubtful; see the notes after them."], "at_300_k_w_per_m_k": 0.902, "along_x_y_and_z_at_300_k_w_per_m_k": [0.944, 0.817, 0.945], "by_temperature_w_per_m_k": {"100 K": 0.392, "150 K": 0.574, "200 K": 0.718, "250 K": 0.824, "300 K": 0.902, "400 K": 1.0, "500 K": 1.06, "600 K": 1.09}, "notes_on_the_results": {"cautions": ["In this cell, some interpolated modes away from Γ are imaginary, and are left out."]}}, "dielectric_response": {"method": "Perturbation theory in r²SCAN+rVV10 by our DFT code, on a shifted 2×2×2 mesh, with the ions' part from the harmonic modes at Γ. One soft mode can dominate that part in a cell.", "known_error": "These weren't themselves checked against measurements. In 356 oxide cells both constants were a median 2% above those of a method in VASP, whose static constant erred by about 25% against measured oxides. That one was 1.6 to 1.8 times too high for five of nine films with much La or Zr, and only 0.4 to 0.6 of the four highest measured constants, those of Nb₂O₅, SrTa₂O₆, LaLuO₃ and a bismuth borate.", "electronic_dielectric_constant": 4.11, "static_dielectric_constant": 21.8, "mean_born_charges_e": {"Al": 3.06, "Hf": 4.94, "O": -2.35, "Zr": 4.85}}, "run_times": ["r²SCAN+rVV10 relaxation, perturbation theory with a field and Allen–Feldman sums in our DFT code (97 atoms): 539 s on 16 vCPUs (AMD EPYC)."]}